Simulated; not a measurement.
{"formula": "AuTiF6", "space_group": "P-1", "property": "relaxed structure and formation energy", "method": {"name": "r²SCAN+U+rVV10 (U = 1.4 eV on Ti)", "program": "dft", "known_error": "On oxides and halides with a U in our tests, it missed measured formation enthalpies by 0.03 eV per atom and volumes by 2% on average; but in 131 F-rich crystals, r²SCAN+rVV10, mostly without a U, made every volume smaller than the measured one, by 6% on average. Its competing phases and elements may have used any of our builds. Put on one zero, their energies agreed within 0.13 meV per atom in nine of ten, but about one magnetic run in fifty ended in another state."}, "notes": ["The values with spin–orbit coupling rest on a further run, with no atom moved and the spins started along c. All the others leave it out.", "The hull is built from a list of measured and predicted phases of these elements, in the same method. Most of those were relaxed by a learned potential and then loosely by DFT, which in a few left the potential's cell as it was.", "The energies of the metals with a U, and of O₂, F₂ and Cl₂, each have a shift that is fitted to measured formation enthalpies.", "In our tests on fluorides of Cr and Co, the method favoured the metal's higher valence by about 0.2 eV per metal atom, which bears on the energy above the hull.", "A label such as F1 counts that element's sites, in the structure's order.", "The formation energy is relative to fcc Au, Ti's fitted energy and F₂'s fitted energy.", "Our list of phases has no other structure of this formula, so none was compared.", "Its gap is called direct or indirect in the zone of the magnetic cell, which is twice as large as the crystal's primitive cell and folds its bands.", "With spin–orbit coupling a gap in r²SCAN+U+rVV10 is usually too narrow, so it needn't be nearer the real one than the gap without.", "r²SCAN+U+rVV10 can choose the wrong magnetic order, or give one to a crystal that really has none."], "caution": "Some of these results are doubtful; see the notes after them.", "values": {"formation_energy_eV_per_atom": -2.572, "energy_above_hull_meV_per_atom": 49, "band_gap_eV": 1.47, "gap_is_direct": false, "least_direct_gap_eV": 1.54, "density_g_per_cm3": 5.49, "volume_Å3_per_atom": 13.57, "magnetic_order": "antiferromagnetic", "kind_of_order_is_decided_in_this_method": true, "net_moment_μB_per_formula_unit": 0.0, "formation_energy_with_spin_orbit_eV_per_atom": -2.573, "band_gap_with_spin_orbit_eV": 1.34, "dimensions_of_bonding": 2, "is_polar": false, "nearest_neighbours_Å": {"Ti–F": 1.82, "Au–F": 2.12}, "neighbours": {"Au": "6 F (4 at 2.12 and 2 at 2.66 Å) [AuF₄ square]", "Ti": "6 F (2 at 1.82 and 4 at 1.91 Å) [TiF₆ octahedron]", "F1": "1 Ti at 1.91 Å and 1 Au at 2.12 Å (Ti–F–Au 139°)", "F2": "1 Ti at 1.91 Å and 1 Au at 2.12 Å (Ti–F–Au 129°)", "F3": "1 Ti at 1.82 Å and 1 Au at 2.66 Å (Ti–F–Au 130°)"}, "shortest_distances_of_other_pairs_Å": {"Au–Ti": 3.63}, "lowest_mixture_of_other_formulas": [{"formula": "TiF4", "space_group": "P-42_1m", "share_of_atoms": 0.625, "formation_energy_eV_per_atom": -3.579, "structure_is_from": "our own calculations"}, {"formula": "Au3F8", "space_group": "P2_1/c", "share_of_atoms": 0.344, "formation_energy_eV_per_atom": -1.116, "structure_is_from": "the Materials Project"}, {"formula": "Au", "share_of_atoms": 0.031}], "energy_above_that_mixture_meV_per_atom": 49}, "structure": {"cell": {"a": 4.999, "b": 5.008, "c": 5.47, "alpha": 66.73, "beta": 87.76, "gamma": 61.4}, "sites": [["Au", "1a", 0, 0, 0], ["Ti", "1f", 0.5, 0, 0.5], ["F", "2i", 0.1393, 0.1459, 0.2626], ["F", "2i", 0.2425, 0.1888, 0.7228], ["F", "2i", 0.4847, 0.3965, 0.2959]], "relaxed_in": "r²SCAN+U+rVV10 (U = 1.4 eV on Ti)", "before_relaxation": {"source": "a calculated one from the Alexandria database", "space_group": "P-1", "cell": {"a": 5.176, "b": 5.408, "c": 5.627, "alpha": 64.61, "beta": 89.02, "gamma": 62.67}, "sites": [["Au", "1a", 0, 0, 0], ["Ti", "1f", 0.5, 0, 0.5], ["F", "2i", 0.1517, 0.1351, 0.2512], ["F", "2i", 0.2456, 0.1546, 0.7181], ["F", "2i", 0.4657, 0.389, 0.3024]]}}, "notes_on_the_results": {"notes": ["DFT reaches this structure both by itself and after a learned potential has taken the relaxation's first steps. No distortion of lower symmetry was looked for, except any that an order of spins or orbitals brings, so the crystal may be unstable against one.", "Through its 6 F, Au shares corners with 6 Ti. Through its 6 F, Ti shares corners with 6 Au.", "The strongest bonds, judged by their lengths, form layers, and the shortest contact between those is Au–F at 2.66 Å.", "Occupations of the d shells' natural orbitals, out of 1 for each spin, with U = 1.4 eV on Ti: Ti, 0.27, 0.23, 0.17 × 2, 0.14 in both spins.", "The crystal has moments on Au, which has no U, and in our tests on such compounds the gap in r²SCAN+U+rVV10 was typically a third of HSE06's."]}, "run_times": {"relaxation_and_ground_state": ["The learned potential PET-MAD, first guess at the structure, which DFT may not use (8 atoms): 15 s on 4 vCPUs (AMD EPYC).", "r²SCAN+U+rVV10 single point, 8 runs (8 atoms): from 10 s (80 k-points, light settings) to 18 s (80 k-points, spin-polarised) on 4 vCPUs (AMD EPYC), summing to 1.7 min.", "r²SCAN+U+rVV10 single point, 12 runs (spin-polarised, light settings): from 8 s (16 atoms, 48 k-points) to 16 s (16 atoms, 120 k-points) on 16 vCPUs (AMD EPYC), summing to 2.1 min.", "r²SCAN+U+rVV10 relaxation, 6 runs (spin-polarised): from 8 s (8 atoms, 80 k-points, 2 steps) to 43 s (16 atoms, 192 k-points, 3 steps) on 16 vCPUs (AMD EPYC), summing to 1.8 min.", "r²SCAN+U+rVV10 single point with band energies, 3 runs (16 atoms, spin-polarised): from 11 s (32 k-points, bands at 15 k-points) to 43 s (192 k-points, bands at 189 k-points) on 16 vCPUs (AMD EPYC), summing to 84 s.", "r²SCAN+U+rVV10+SOC single point with band energies, 2 runs (16 atoms, 32 k-points): 69 s (bands at 15 k-points) and 8.7 min (with a search for the band edges over many further k-points) on 16 vCPUs (AMD EPYC).", "Together these used 4.2 vCPU-hours."]}}